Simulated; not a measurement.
{"formula": "CaLaCo", "space_group": "C2/m", "property": "orbital make-up of the electronic states", "method": {"name": "r²SCAN+rVV10, with Löwdin's projections of the states", "program": "our DFT code", "known_error": "In our tests on 61 crystals, our DFT code and VASP agreed within 0.05 eV on a centre and 1 point on a share nine times in ten, but another choice of orbitals often changes a share by 10 to 60% of itself, and typically moves a centre by 0.1 eV, or by 0.3 for an early metal's d and 0.7 for a metal's p."}, "notes": ["Our DFT code projects the states on free atoms' orbitals, made orthogonal by Löwdin's method, and our own script averages over energy, so counts and shares are approximate.", "A shell's centre is the mean energy of the middle 80% of its filled states, over all its element's atoms, and its marks are the means around their 10% and 90% points. Its count includes its share of the bonds, so a formally empty shell has one too.", "Energies are from the Fermi level, and states are counted down to −12 eV, or −17 for La 5d. A shell may have gaps between its marks, so its centre is a mean and needn't be a level. Weight in a distant band can pull a mark far out, and the centre too.", "Densities of states are of both spins, and are converged to about 5%, except beside narrow peaks and in dips. Those at the Fermi level are averaged over about 0.1 eV, so beside a steep edge they take in its tail.", "The rest of the states lies in shells that aren't named, such as most elements' outer s, or in no orbital, as between the atoms. Most metals' empty p shells aren't projected on, so their neighbours' counts and shares take in part of that weight.", "The empty d shell of Ca is projected on for the shares, and not for the counts.", "The d shells of Ca and La are wide enough to take in part of the neighbours' states, so their weight in the filled states and at the Fermi level can be too high.", "The f shell of La is empty in the free atom, so its count is mixed in from other states, and its weight in the filled states and at the Fermi level depends much on the projection.", "The remaining notes are on the crystal's structure and ground state.", "r²SCAN puts the magnetic metals Cr, Fe and Co too low in energy beside many of their compounds, so one that has been made can seem unstable, most of all where that element is among its competing phases.", "r²SCAN+rVV10 can give a metal moments that are too large, or that the real one lacks, and can choose the wrong order."], "caution": "The crystal's structure or ground state is in some doubt; see the notes after the results.", "values": {"filled_shells": {"La 5d": {"electrons_per_atom": 2.6, "centre_eV": -1.34, "lower_mark_eV": -3.1, "upper_mark_eV": -0.3}, "La 4f": {"electrons_per_atom": 0.1, "centre_eV": -1.37, "lower_mark_eV": -3.0, "upper_mark_eV": -0.3}, "Co 3d": {"electrons_per_atom": 7.9, "centre_eV": -2.2, "lower_mark_eV": -3.6, "upper_mark_eV": -0.8}}, "states_at_the_fermi_level_per_eV_per_atom": 0.77, "mean_states_per_eV_per_atom_in_ranges_from_the_fermi_level": {"−1.5 to 0 eV": 1.03, "−0.3 to 0 eV": 0.69, "0 to 0.3 eV": 1.08, "0 to 1.5 eV": 1.27}, "shares_at_the_fermi_level_percent": {"La 5d": 42, "Co 3d": 21, "Ca 3d": 14, "La 4f": 3, "the rest": 19}, "states_at_the_fermi_level_per_eV_per_atom_of_its_element": {"Ca 3d": 0.33, "La 5d": 0.97, "La 4f": 0.069, "Co 3d": 0.5}}, "structure": {"cell": {"a": 14.862, "b": 3.81, "c": 6.351, "beta": 100.25}, "sites": [["Ca", "4i", 0.0852, 0, 0.2806], ["La", "4i", 0.3399, 0, 0.1931], ["Co", "4i", 0.2513, 0, 0.5955]], "relaxed_in": "r²SCAN+rVV10", "starting_structure": "a calculated one from the Alexandria database"}, "ground_state": {"method": "r²SCAN+rVV10", "program": "our DFT code", "energy_above_hull_meV_per_atom": 121, "magnetic_order": "antiferromagnetic"}, "notes_on_the_results": {"notes": ["Within 1.5 eV of the Fermi level the density of states, per eV and atom and averaged over about 0.1 eV, is highest (1.62) at +1.15 eV. Within 1.5 eV of the Fermi level it is lowest (0.67) at −0.15 eV.", "The remaining notes are on the crystal's structure and ground state.", "Another structure of this formula, one built by analogy with a form of NaLaCo, in space group P-3m1, lies 89 meV per atom below the crystal."]}, "run_times": {"this_property": ["Our DFT code, r²SCAN+rVV10 single point with density of states, 2 runs (12 atoms, 10×10×10 k-mesh, 18×18×18 k-mesh for the density of states, spin-polarised): 12 to 25 min each on 16 vCPUs.", "Of these, the runs added for the analysis of the shells (methods run: r²SCAN+rVV10) used 3.2 vCPU-hours.", "Of these, the runs added for the analysis of the Fermi level (methods run: r²SCAN+rVV10) used 6.8 vCPU-hours.", "A calculation may also rest on runs that weren't added for it."]}}